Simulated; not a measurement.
{"formula": "Li2PdRhF8", "space_group": "Cmmm", "property": "refractive index and optical absorption", "method": {"name": "r²SCAN by independent particles, moved to HSE06's gap, without excitons, local fields, phonons or spin–orbit coupling", "program": "dft", "known_error": "We have no test on magnets, and in our tests on 54 other crystals with direct gaps over 1.2 eV, it missed the refractive index measured below the gap by 3% on average."}, "notes": ["The onsets share the error of HSE06's gap. In our one test on a magnet of a 4d or 5d metal HSE06's gap was about 2 eV wider than the measured one, and in 44 magnetic insulators of 3d metals it missed by 0.7 eV on average.", "Coordinates of k are in the reciprocal axes of the conventional cell.", "The remaining notes are on the crystal's structure and ground state.", "r²SCAN can choose the wrong magnetic order, or give one to a crystal that really has none."], "caution": "Some of these results are doubtful; see the notes after them.", "values": {"refractive_index_at_long_wavelengths": 1.83, "electronic_permittivity": 3.35, "refractive_index_at_589_nm": 2.04, "refractive_index_at_589_nm_by_polarisation": {"along a": 1.93, "along b": 1.76, "along c": 2.37}, "birefringence_at_long_wavelengths": 0.362, "birefringence_at_589_nm": 0.6, "abbe_number": null, "onset_of_direct_absorption_at_1_per_μm_eV": 2.12, "onset_above_band_gap_eV": 0.18, "onset_of_direct_absorption_at_10_per_μm_eV": 2.47, "direct_absorption_at_589_nm_per_μm": 0.93, "efficiency_of_an_ideal_solar_cell_0.5_μm_thick_by_direct_absorption_percent": 17.1}, "structure": {"cell": {"a": 6.417, "b": 6.657, "c": 6.343}, "sites": [["Li", "4k", 0, 0, 0.2624], ["Pd", "2b", 0.5, 0, 0], ["Rh", "2c", 0.5, 0, 0.5], ["F", "4g", 0.1983, 0, 0], ["F", "4h", 0.1949, 0, 0.5], ["F", "8n", 0, 0.3069, 0.2628]], "relaxed_in": "r²SCAN", "starting_structure": "a calculated one from the Alexandria database"}, "ground_state": {"method": "r²SCAN", "program": "dft", "energy_above_hull_meV_per_atom": 16, "magnetic_order": "ferromagnetic", "kind_of_order_is_decided_in_this_method": false}, "notes_on_the_results": {"notes": ["Every transition is moved up by 1.53 eV, which makes the least direct gap 1.97 eV, as in HSE06. The band gap in HSE06 is 1.94 eV, and without a phonon or the flip of a spin nothing is absorbed between the two.", "The transition across r²SCAN's least direct gap, at a point near k = (0, 0.75, 0.5), is forbidden or nearly so: its Kane energy 2|p|²/m is under 0.01 eV. No transition at that point up to 3.0 eV higher has a mean Kane energy of 1 eV.", "Some polarisation reaches 1 per μm at 2.04 eV, and at 2.37 eV all of them do, a spread of 0.33 eV. By axis, it is first reached at 2.04 eV along a, 2.30 eV along b and 2.34 eV along c. In between, the strongest absorption falls back to 0.89 per μm, at 2.26 eV.", "Up to 9 eV, the mean ε₂, smoothed by 0.1 eV, has 6 peaks, of which the lowest in energy and the most prominent are 2.0 at 2.7 eV, 2.0 at 5.8 eV, 4.2 at 7.5 eV and 3.1 at 8.6 eV.", "Light of 589 nm lies above the direct gap, so the index there is the real part of a complex one, which we haven't tested and which can change fast with the wavelength. The mean index rises by 0.1461 from 656 to 486 nm, for an Abbe number of 7.1, which doesn't count, since the crystal absorbs at or near those wavelengths.", "Sunlight (AM1.5G) offers 16.0 mA/cm² above the band gap of 1.94 eV, of which a film 500 nm thick on a mirror, with no reflection at its front, absorbs 11.4. With only the radiative loss of a perfect absorber with that gap, a film's efficiency would be 17.1%. That is as uncertain as the absorption near the edge.", "The shift exceeds the gap that it corrects, so the strength of the absorption near the edge is uncertain. Where that absorption is strong, the index is uncertain too, even at long wavelengths. In a magnet one shift for all transitions is crude, and those within an ion's own shell, which colour many such crystals, are missing.", "The remaining notes are on the crystal's structure and ground state.", "The magnetic order is undecided, since the lowest states are too close to rank with confidence.", "The gap depends on the order: in r²SCAN and on the same k-points, another state, with opposed spins and no net moment, has a gap that is 0.06 eV wider.", "Without a U, the gap in r²SCAN of a compound with moments on an open d shell can be several times too narrow."]}, "run_times": {"this_property": ["HSE06 single point with band energies (12 atoms, 64 k-points, bands at 3 k-points, spin-polarised): 13 s on 16 vCPUs (AMD EPYC).", "r²SCAN single point with independent-particle optics (12 atoms, 256 k-points, 91 bands, k·p interpolation between the k-points, spin-polarised): 91 s on 4 vCPUs (Intel Xeon).", "r²SCAN single point with independent-particle optics (12 atoms, 256 k-points, 1 k-point for the optics, 25 empty bands, spin-polarised): 79 s on 4 vCPUs (Intel Xeon).", "Together these used 15 vCPU-minutes."]}}